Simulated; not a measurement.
{"formula": "B8O", "space_group": "Pm", "property": "refractive index and optical absorption", "method": {"name": "r²SCAN by independent particles, moved to HSE06's gap, without excitons, local fields, phonons or spin–orbit coupling", "program": "dft", "known_error": "In our tests on 54 crystals with direct gaps over 1.2 eV, it missed the refractive index measured below the gap by 3% on average, while Abbe numbers were about a quarter too high, and absorption near the edge was often only half the measured."}, "notes": ["The onsets share the error of HSE06's gap. In our tests on 150 semiconductors to which it gave 1 to 4 eV, HSE06 missed the measured gap by 0.3 eV on average, and was up to about 1 eV too narrow in ionic ones.", "Coordinates of k are in the reciprocal axes of the conventional cell.", "The remaining notes are on the crystal's structure and ground state.", "The gap in r²SCAN is typically 20 to 30% too narrow, by our tests."], "values": {"refractive_index_at_long_wavelengths": 2.5, "electronic_permittivity": 6.25, "refractive_index_at_589_nm": 2.58, "refractive_index_at_589_nm_by_polarisation": {"at 22° from c": 2.57, "at 25° from a": 2.58, "along b": 2.59}, "birefringence_at_long_wavelengths": 0.012, "birefringence_at_589_nm": 0.016, "abbe_number": 25, "onset_of_direct_absorption_at_1_per_μm_eV": 3.62, "onset_above_band_gap_eV": 0.75, "onset_of_direct_absorption_at_10_per_μm_eV": 4.64, "direct_absorption_at_589_nm_per_μm": 0, "efficiency_of_an_ideal_solar_cell_0.5_μm_thick_by_direct_absorption_percent": 1.1}, "structure": {"cell": {"a": 5.121, "b": 5.3, "c": 7.338, "beta": 92.4}, "sites": [["B", "1a", 0, 0, 0], ["B", "1a", 0.2106, 0, 0.2024], ["B", "1a", 0.4521, 0, 0.7972], ["B", "1a", 0.6708, 0, 0.9961], ["B", "1b", 0.156, 0.5, 0.5068], ["B", "1b", 0.4852, 0.5, 0.5048], ["B", "1b", 0.6804, 0.5, 0.72], ["B", "1b", 0.9502, 0.5, 0.3018], ["B", "2c", 0.1636, 0.169, 0.8324], ["B", "2c", 0.1951, 0.2651, 0.0609], ["B", "2c", 0.4758, 0.2799, 0.9285], ["B", "2c", 0.5044, 0.1698, 0.1641], ["B", "2c", 0.6579, 0.3337, 0.3352], ["B", "2c", 0.681, 0.2391, 0.5662], ["B", "2c", 0.9648, 0.2373, 0.443], ["B", "2c", 0.986, 0.3345, 0.6756], ["O", "1a", 0.0869, 0, 0.3827], ["O", "1a", 0.5645, 0, 0.6191], ["O", "1b", 0.0735, 0.5, 0.1232]], "relaxed_in": "r²SCAN", "starting_structure": "a calculated one from the Materials Project"}, "ground_state": {"method": "r²SCAN", "program": "dft", "energy_above_hull_meV_per_atom": 20, "magnetic_order": "none"}, "notes_on_the_results": {"notes": ["Every transition is moved up by 0.70 eV, which makes the least direct gap 3.32 eV, as in HSE06. The band gap in HSE06 is 2.88 eV, and without phonons nothing is absorbed between the two. The calculated cell is nearly 2 copies of a smaller one, whose bands it folds together, so the least direct gap here may be an indirect gap of that smaller cell.", "The transition across r²SCAN's least direct gap, at the zone-boundary point k = (0.5, 0.5, 0) in this cell's folded zone, is weak: its Kane energy 2|p|²/m is 0.44 eV, as a mean over polarisations. The first transition at that point whose mean Kane energy is 1 eV or more lies 1.36 eV higher.", "Direct absorption that is under 1 per μm, but can still matter in a thick piece, begins at the least direct gap of 3.32 eV.", "Some polarisation reaches 1 per μm at 3.33 eV, and at 3.96 eV all of them do, a spread of 0.63 eV. The first polarisation lies along a and the last along b, 90° apart.", "Up to 10 eV, the mean ε₂, smoothed by 0.1 eV, has a peak of 11 at 7.2 eV.", "Sunlight (AM1.5G) offers 2.6 mA/cm² above the band gap of 2.88 eV, of which a film 500 nm thick on a mirror, with no reflection at its front, absorbs 0.5 by direct transitions. With only the radiative loss of a perfect absorber with that gap, a film's efficiency would be 1.1%."]}, "run_times": {"this_property": ["HSE06 single point with band energies (27 atoms, 54 k-points, bands at 4 k-points): 21 s on 16 vCPUs (AMD EPYC).", "r²SCAN single point with independent-particle optics (27 atoms, 90 k-points, 45-point k-mesh for the optics, 101 bands, k·p interpolation between the k-points): 53 s on 4 vCPUs (AMD EPYC).", "r²SCAN single point with independent-particle optics (27 atoms, 90 k-points, 1 k-point for the optics, 36 empty bands): 26 s on 4 vCPUs (AMD EPYC).", "Together these used 11 vCPU-minutes."]}}